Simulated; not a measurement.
{"formula": "TaVW14", "space_group": "Cmmm", "property": "electric field gradients and quadrupole couplings", "method": {"name": "r²SCAN", "program": "dft", "known_error": "In our tests on 74 crystals, 83 quadrupole couplings of various elements lay typically 10% from the measured ones, and within 25% four times in five, though small ones can be far off."}, "notes": ["The gradients are for atoms at rest. Vzz is the tensor's principal value of largest size. A coupling is the size of eQVzz/h, for the isotope's tabulated quadrupole moment Q (Stone, IAEA, INDC(NDS)-0833, 2021). A site's number counts its element's sites in the structure's order.", "Spin–orbit coupling is left out, which can move the gradients at and beside Ta and W. In our tests it moved some heavy elements' by next to nothing, and Bi's in Bi₂Se₃ by over half.", "We haven't compared a gradient at W1, W2, W3, W4, W5 and W6 with measurement, so the known error doesn't cover it."], "caution": "Some of these results are doubtful; see the notes after them.", "values": {"sites": {"Ta": {"Vzz_1e21_V_per_m2": 1.36, "asymmetry": 0.29, "isotope": "181Ta", "quadrupole_coupling_size_MHz": 104, "highest_NQR_line_MHz": 22.2}, "V": {"Vzz_1e21_V_per_m2": -0.89, "asymmetry": 0.62, "Vzz_axis": "along a", "isotope": "51V", "quadrupole_coupling_size_MHz": 1.12, "highest_NQR_line_MHz": 0.231}, "W1": {"Vzz_1e21_V_per_m2": 1.23, "asymmetry": 0.3}, "W2": {"Vzz_1e21_V_per_m2": -1.01, "asymmetry": 0.12}, "W3": {"Vzz_1e21_V_per_m2": 5.12, "asymmetry": 0.56}, "W4": {"Vzz_1e21_V_per_m2": -1.18, "asymmetry": 0.3}, "W5": {"Vzz_1e21_V_per_m2": -1.85, "asymmetry": 0.59}, "W6": {"Vzz_1e21_V_per_m2": 2.74, "asymmetry": 0.93}}}, "structure": {"cell": {"a": 6.327, "b": 8.956, "c": 8.951}, "sites": [["Ta", "2a", 0, 0, 0], ["V", "2b", 0.5, 0, 0], ["W", "2c", 0.5, 0, 0.5], ["W", "2d", 0, 0, 0.5], ["W", "4e", 0.25, 0.25, 0], ["W", "4f", 0.25, 0.25, 0.5], ["W", "8n", 0, 0.2503, 0.2494], ["W", "8o", 0.2525, 0, 0.2507]], "relaxed_in": "r²SCAN", "starting_structure": "a calculated one from the Alexandria database"}, "ground_state": {"method": "r²SCAN", "program": "dft", "energy_above_hull_meV_per_atom": 9, "magnetic_order": "none"}, "notes_on_the_results": {"notes": ["At V, a coarser mesh of k-points changes the gradient by 8%.", "By Löwdin's projections, V's d orbitals hold 3.88 electrons, and dxy + dx²−y² − (dxz + dyz)/2 − dz² is −0.01, with z along the axis of Vzz. These counts move charge from anions to cations, so they compare only between sites with like neighbours, and to about 0.03 electron. A positive imbalance makes Vzz more positive, but uneven p orbitals, which aren't counted, often outweigh it.", "At Ta, W1, W2, W3, W4, W5 and W6, a coarser mesh of k-points may change the gradient by up to a quarter, or by 0.04 × 10²¹ V/m² where it is small.", "Where the asymmetry is near 1, Vzz's sign and axis say little."]}, "run_times": {"this_property": ["r²SCAN single point with electric field gradients, 2 runs (16 atoms): 15 s (360 k-points) and 24 s (768 k-points) on 16 vCPUs (AMD EPYC).", "r²SCAN single point (16 atoms, 864 k-points): 50 s on 16 vCPUs (AMD EPYC).", "Together these used 24 vCPU-minutes."]}}